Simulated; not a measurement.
{"formula": "K2S2O7", "space_group": "C2/c", "property": "Bader charges", "method": {"name": "r²SCAN, with Bader's analysis of the density", "program": "our DFT code", "known_error": "In our tests on over 100 crystals, our DFT code's and VASP's mean charges of an element differed by 0.01 e in the median, and by about 0.3 e at most, in perchlorates, where our DFT code's match a calculation with all the electrons."}, "notes": ["Sites are numbered by element in the order of the structure's list, and are given only where an element's atoms differ by 0.05 e or more.", "A Bader charge is not an oxidation state: in a salt it's usually smaller, and in an alloy it also counts how the atoms share the space.", "Our own script averages the atoms' charges, and gives any maximum of the density on a bond between two like atoms of a non-metal or metalloid to those atoms.", "The remaining notes are on the crystal's structure and ground state.", "The gap in r²SCAN is typically 20 to 30% too narrow, by our tests."], "values": {"mean_charges_e": {"K": 0.91, "S": 3.98, "O": -1.4}, "charges_of_unlike_sites_e": {"O1": -1.28, "O2": -1.42, "O3": -1.42, "O4": -1.41}, "mean_basin_volumes_Å3": {"K": 19.3, "S": 3.8, "O": 16.7}}, "structure": {"cell": {"a": 12.314, "b": 7.306, "c": 7.285, "beta": 93.42}, "sites": [["K", "8f", 0.147, 0.148, 0.3564], ["S", "8f", 0.1026, 0.3189, 0.8604], ["O", "4e", 0, 0.5757, 0.25], ["O", "8f", 0.057, 0.2113, 0.0046], ["O", "8f", 0.1523, 0.2054, 0.7246], ["O", "8f", 0.1682, 0.473, 0.9229]], "relaxed_in": "r²SCAN", "starting_structure": "a measured one from the Crystallography Open Database"}, "ground_state": {"method": "r²SCAN", "program": "our DFT code", "energy_above_hull_meV_per_atom": 0, "magnetic_order": "none"}, "run_times": {"this_property": ["Our DFT code, r²SCAN single point with Bader charges (22 atoms, 135 k-points): 14 s on 16 vCPUs (AMD EPYC)."]}}